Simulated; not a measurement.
{"formula": "CuSb6O8(SO4)2", "space_group": "P-1", "property": "band gap and magnetic moments under pressure", "method": {"name": "r²SCAN+rVV10, from cells of slightly less and more volume with the shape and atoms relaxed, at 0 K", "program": "dft", "known_error": "In our tests of r²SCAN on nine mostly stiff crystals without moments, the gap's dE/d ln V was on average 1.0 eV from the measured one and its dE/dP 7 meV per GPa, though a soft crystal's error per GPa can be many times that, and those tests say nothing of a magnet's slopes."}, "notes": ["Its molecules, chains or layers are only weakly bound to one another, so the modulus, and any slope per GPa, is rough.", "The slopes leave out spin–orbit coupling, which can change them.", "The remaining notes are on the crystal's structure and ground state.", "r²SCAN binds monovalent Cu in oxides too weakly against divalent Cu and the metal, by about 0.1 eV for each Cu atom in our test against measurement. So it makes Cu₂O unstable against CuO and Cu, though the real one is stable.", "Without a U, the gap in r²SCAN+rVV10 of a compound with moments on an open d shell can be several times too narrow.", "r²SCAN+rVV10 can choose the wrong magnetic order, or give one to a crystal that really has none."], "caution": "Some of these results are doubtful; see the notes after them.", "values": {"gap_slope_with_pressure_meV_per_GPa": -16.0, "gap_slope_with_log_volume_eV": 0.69, "least_direct_gap_slope_with_log_volume_eV": 0.37, "log_moment_slope_with_log_volume": null, "hydrostatic_bulk_modulus_GPa": 43.4}, "structure": {"cell": {"a": 5.514, "b": 7.654, "c": 9.263, "alpha": 96.37, "beta": 93.7, "gamma": 109.89}, "sites": [["Cu", "1a", 0, 0, 0], ["Sb", "2i", 0.2963, 0.9822, 0.7195], ["Sb", "2i", 0.3423, 0.356, 0.303], ["Sb", "2i", 0.3431, 0.6636, 0.9829], ["O", "2i", 0.0361, 0.16, 0.1835], ["O", "2i", 0.058, 0.5187, 0.2715], ["O", "2i", 0.1058, 0.2603, 0.5982], ["O", "2i", 0.2482, 0.8499, 0.2533], ["O", "2i", 0.323, 0.7342, 0.4791], ["O", "2i", 0.3314, 0.129, 0.9227], ["O", "2i", 0.4422, 0.7985, 0.7961], ["O", "2i", 0.4638, 0.48, 0.1278], ["S", "2i", 0.1283, 0.712, 0.3559]], "relaxed_in": "r²SCAN+rVV10", "starting_structure": "a measured one from the Crystallography Open Database"}, "ground_state": {"method": "r²SCAN+rVV10", "program": "dft", "energy_above_hull_meV_per_atom": 9, "band_gap_eV": 1.36, "band_gap_with_spin_orbit_eV": 1.35, "magnetic_order": "antiferromagnetic"}, "notes_on_the_results": {"notes": ["With 2% less and more volume (steps of 0.02 in ln V), and the shape and atoms relaxed, in the same magnetic order, the pressure changes by +0.94 and −0.79 GPa, which is a bulk modulus of 43.4 GPa. Each 1% of volume changes a by 0.43%, b by 0.16% and c by 0.37%, and the angles too.", "The r²SCAN+rVV10 gap changes by −16 meV when squeezed and by +11 meV when stretched, so dE/d ln V is 0.69 eV and dE/dP is −16.0 meV per GPa.", "The least direct gap changes by −9 meV when squeezed and by +6 meV when stretched, so its dE/d ln V is 0.37 eV and its dE/dP is −8.5 meV per GPa.", "The moments are too weak for a slope, at 0.045 μB per atom. From the squeezed cell to the stretched one, the integral of the spin density's size is 0.045, 0.045 and 0.045 μB per atom.", "A slope of under 1 eV in the volume is within the method's error, so even its sign is unsure."]}, "run_times": {"this_property": ["r²SCAN+rVV10 relaxation in a fixed cell, 11 runs (50 atoms, 60 k-points, spin-polarised): from 68 s (1 step) to 3.5 min (8 steps) on 16 vCPUs (AMD EPYC), summing to 29 min.", "r²SCAN+rVV10 single point with band energies, 3 runs (50 atoms, 60 k-points, bands at 53 k-points, spin-polarised): 89 s to 1.7 min each on 16 vCPUs (AMD EPYC), summing to 4.7 min.", "Together these used 9.0 vCPU-hours."]}}